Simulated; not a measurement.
{"formula": "CaLaIn", "space_group": "P6_3/mmc", "property": "electric field gradients and quadrupole couplings", "method": {"name": "r²SCAN", "program": "dft", "known_error": "In our tests on 74 crystals, 83 quadrupole couplings of various elements lay typically 10% from the measured ones, and within 25% four times in five, though small ones can be far off."}, "notes": ["The gradients are for atoms at rest. Vzz is the tensor's principal value of largest size. A coupling is the size of eQVzz/h, for the isotope's tabulated quadrupole moment Q (Stone, IAEA, INDC(NDS)-0833, 2021).", "Spin–orbit coupling is left out, which can move the gradients at and beside In. In our tests it moved some heavy elements' by next to nothing, and Bi's in Bi₂Se₃ by over half."], "caution": "Some of these results are doubtful; see the notes after them.", "structure": {"cell": {"a": 5.603, "c": 7.108}, "sites": [["Ca", "2a", 0, 0, 0], ["La", "2c", "1/3", "2/3", 0.25], ["In", "2d", "1/3", "2/3", 0.75]], "relaxed_in": "r²SCAN", "starting_structure": "a calculated one from the Open Quantum Materials Database"}, "values": {"sites": {"Ca": {"Vzz_1e21_V_per_m2": -0.15, "asymmetry": 0.0, "isotope": "43Ca", "quadrupole_coupling_size_MHz": 0.145, "highest_NQR_line_MHz": 0.031}, "La": {"Vzz_1e21_V_per_m2": -5.43, "asymmetry": 0.0, "isotope": "139La", "quadrupole_coupling_size_MHz": 27.0, "highest_NQR_line_MHz": 5.79}, "In": {"Vzz_1e21_V_per_m2": -0.64, "asymmetry": 0.0, "Vzz_axis": "along c (towards a neighbouring La)", "isotope": "115In", "quadrupole_coupling_size_MHz": 11.9, "highest_NQR_line_MHz": 1.98}}}, "ground_state": {"method": "r²SCAN", "program": "dft", "energy_above_hull_meV_per_atom": 0, "magnetic_order": "none"}, "notes_on_the_results": {"notes": ["By Löwdin's projections, In's p orbital along the axis of Vzz holds 0.89 electrons, and the two across it 0.89 each on average. These counts move charge from anions to cations, so they compare only between sites with like neighbours, and to about 0.03 electron. In our tests an imbalance of under 0.2 electron followed the gradient poorly.", "At Ca and La, a coarser mesh of k-points may change the gradient by up to a quarter, or by 0.04 × 10²¹ V/m² where it is small."]}, "run_times": {"this_property": ["r²SCAN single point with electric field gradients (6 atoms, 2,700 k-points): 11 s on 16 vCPUs (AMD EPYC).", "r²SCAN single point with electric field gradients (6 atoms, 1,296 k-points): 15 s on 4 vCPUs (AMD EPYC).", "r²SCAN single point (6 atoms, 567 k-points): 15 s on 4 vCPUs (AMD EPYC).", "Together these used 4.9 vCPU-minutes."]}}